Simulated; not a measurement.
{"formula": "YCoZn2", "space_group": "Cmcm", "property": "plasma frequency and Fermi velocity", "method": {"name": "r²SCAN", "program": "The DFT code and BoltzTraP2 26.3.1", "known_error": "In our tests on 28 metals, its plasma frequencies missed the measured ones by 13% in the median and were mostly too high, most of all in the magnets Fe and FeSn, at 1.7 and 2.6 times the measured."}, "notes": ["BoltzTraP2 interpolated the bands from 340 irreducible k-points. The sums over the Fermi surface are at 300 K, without spin–orbit coupling. The plasma frequency is Drude's, unscreened. All electrons are taken to have one mean free path λ, which isn't calculated. Correlations that make electrons heavier are left out.", "These are the figures of the magnetic order that is given, and can change much with that order.", "The remaining notes are on the crystal's structure and ground state.", "r²SCAN puts the magnetic metals Cr, Fe and Co too low in energy beside many of their compounds, so one that has been made can seem unstable, most of all where that element is among its competing phases.", "r²SCAN can give a metal moments that are too large, or that the real one lacks, and can choose the wrong order."], "values": {"plasma_frequency_eV": 2.92, "rms_fermi_velocity_1e5_m_per_s": 3.54, "resistivity_times_mean_free_path_1e-16_ohm_m2": 22.1, "lowest_plasma_frequency_eV": 2.31, "highest_plasma_frequency_eV": 3.46, "resistivity_times_mean_free_path_along_best_axis_1e-16_ohm_m2": 15.3, "resistivity_times_mean_free_path_along_worst_axis_1e-16_ohm_m2": 33.0}, "structure": {"cell": {"a": 3.803, "b": 9.677, "c": 7.44}, "sites": [["Y", "4c", 0, 0.0608, 0.25], ["Co", "4c", 0, 0.7805, 0.25], ["Zn", "8f", 0, 0.3447, 0.0517]], "relaxed_in": "r²SCAN", "starting_structure": "a calculated one from the Alexandria database"}, "ground_state": {"method": "r²SCAN", "program": "dft", "energy_above_hull_meV_per_atom": 118, "magnetic_order": "antiferromagnetic"}, "notes_on_the_results": {"notes": ["The plasma frequency is 3.46 eV along a, 2.86 along b and 2.31 along c, with a root mean square of 2.92. On their own k-mesh, these sums have 0.44 states per eV and atom at the Fermi level.", "The resistivity times λ is 15.3 × 10⁻¹⁶ Ω m² along a, 24.9 along b and 33.0 along c, with a harmonic mean of 22.1."]}, "run_times": {"this_property": ["r²SCAN single point with band energies, 5 runs (16 atoms, 320 k-points, spin-polarised): from 35 s (bands at 60 k-points) to 79 s (bands at 320 k-points) on 16 vCPUs (AMD EPYC), summing to 4.5 min.", "BoltzTraP2, band interpolation and Boltzmann transport, 3 runs (16 atoms): from 4 s (18 bands, 60 irreducible k-points) to 7 s (20 bands, 340 irreducible k-points) on 4 vCPUs (AMD EPYC), summing to 16 s.", "Together these used 73 vCPU-minutes."]}}